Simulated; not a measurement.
{"formula": "CdSe", "space_group": "P6_3mc", "property": "band gap under pressure", "method": {"name": "r²SCAN+rVV10, from cells of slightly less and more volume with the shape and atoms relaxed, at 0 K", "program": "dft", "known_error": "In our tests of r²SCAN on nine mostly stiff crystals without moments, the gap's dE/d ln V was on average 1.0 eV from the measured one and its dE/dP 7 meV per GPa, though a soft crystal's error per GPa can be many times that."}, "caution": "The crystal's structure or ground state is in some doubt; see the notes after the results.", "values": {"gap_slope_with_pressure_meV_per_GPa": 43.1, "gap_slope_with_log_volume_eV": -2.33, "least_direct_gap_slope_with_log_volume_eV": -2.33, "hydrostatic_bulk_modulus_GPa": 53.9}, "measured": ["The measured bulk modulus is 53.4 GPa (quoted by Grünwald et al., arXiv:1201.2992, 2012).", "Crystals usually soften as they warm, so a modulus that is measured at room temperature tends to lie below the true one at 0 K.", "Measured: bulk modulus 53 GPa (wurtzite).", "Measured: bulk modulus 53 GPa.", "Measured: pressure slope of the gap 50 meV/GPa.", "Measured: pressure slope of the gap 50 meV/GPa (direct gap)."], "structure": {"cell": {"a": 4.317, "c": 7.041}, "sites": [["Cd", "2b", "1/3", "2/3", 0], ["Se", "2b", "1/3", "2/3", 0.3759]], "relaxed_in": "r²SCAN+rVV10", "starting_structure": "a measured one from the Crystallography Open Database"}, "ground_state": {"method": "r²SCAN+rVV10", "program": "dft", "energy_above_hull_meV_per_atom": 0, "band_gap_eV": 1.09, "magnetic_order": "none"}, "notes_on_the_results": {"notes": ["With 2% less and more volume (steps of 0.02 in ln V), and the shape and atoms relaxed, the pressure changes by +1.13 and −1.03 GPa, which is a bulk modulus of 53.9 GPa. Each 1% of volume changes a by 0.34% and c by 0.33%.", "The r²SCAN+rVV10 gap changes by +46 meV when squeezed and by −47 meV when stretched, so dE/d ln V is −2.33 eV and dE/dP is 43.1 meV per GPa.", "The gap stays direct, so the least direct gap has nearly the same slope.", "The remaining notes are on the crystal's structure and ground state.", "At its size, the gap in r²SCAN+rVV10 is typically 20 to 40% too narrow, by our tests, and can be under half the real one."]}, "run_times": {"this_property": ["r²SCAN+rVV10 relaxation in a fixed cell, 5 runs (4 atoms, 486 k-points): from 29 s (1 step) to 93 s (2 steps) on 4 vCPUs, summing to 5.1 min.", "r²SCAN+rVV10 single point with band energies, 3 runs (4 atoms, 108 k-points): from 6 s (bands at 39 k-points) to 7 s (bands at 48 k-points) on 4 vCPUs (AMD EPYC), summing to 19 s.", "Together these used 22 vCPU-minutes."]}}